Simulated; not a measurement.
{"formula": "PbSe", "space_group": "Fm-3m", "property": "the elastic constants, and the bulk, shear and Young's moduli", "method": {"name": "small strains, starting from the crystal as relaxed in vdW-DF3-opt2", "program": "VASP 6.6.1", "run_in": "vdW-DF3-opt2", "as_run": ["VASP strained the relaxed crystal, in vdW-DF3-opt2."], "in_general": "The cell is strained slightly along each independent direction, its atoms are relaxed, and the elastic constants are read from the stresses, in the ground state's own method and magnetic order. The moduli are Hill's means for a dense polycrystal at 0 K. They say how a perfect crystal gives at first, and nothing of when it yields or breaks. Our DFT code, VASP or ABINIT gives the forces and stresses, and our own scripts fit the constants to them. Outside our DFT code they also relax the atoms, and they correct VASP's stress for its cutoff."}, "notes": ["VASP strained the relaxed crystal, in vdW-DF3-opt2."], "caution": "Some of these results are doubtful; see the notes after them.", "values": {"bulk_modulus_in_GPa": 52, "shear_modulus_in_GPa": 29, "Young's_modulus_in_GPa": 74}, "structure": {"cell": {"a": 6.152}, "sites": [["Pb", "4a", 0, 0, 0], ["Se", "4b", 0.5, 0.5, 0.5]], "relaxed_in": "vdW-DF3-opt2", "starting_structure": "a measured one from the Crystallography Open Database"}, "notes_on_the_results": {"notes": ["Elastic constants in GPa (atoms relaxed under strains of about 1%): C₁₁ = 134, C₁₂ = 10.7, C₄₄ = 16.7.", "A polycrystal, by Hill's mean: bulk modulus 51.8 GPa, shear modulus 29.1 GPa, Young's modulus 73.5 GPa, Poisson's ratio 0.26. The crystal is so anisotropic that the mean is only a rough guide, since Reuss's and Voigt's bounds put the shear modulus between 23.6 and 34.7 GPa."]}, "run_times": {"this_calculation": ["The learned potential PET-OMat, finite-difference Hessian to precondition DFT's relaxation, 2 runs (2 atoms): 1 s each on 4 vCPUs (AMD EPYC).", "VASP, vdW-DF3-opt2 relaxation in a fixed cell for the elastic constants, 2 runs (2 atoms, 1,024 k-points, 1 step): 23 to 26 s each on 16 vCPUs (AMD EPYC).", "Together these used 13 vCPU-minutes."]}}